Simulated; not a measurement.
{"step": "SiH3CH3* → SiH2CH3* + H*", "face": "hexagonal MoSi₂(10-11)", "about": "Part of a network of reactions for the thermal atomic layer deposition of MoSi2 on itself. The slab was cut from the crystal at rev-vdW-DF2's lattice (a = 4.612, c = 6.600 Å), and is 6.8 Å thick, with its lowest 45% of atoms held and Si outermost. In rev-vdW-DF2 it had the lowest surface energy, by only 0.7%, of 24 endings of 6 low-index faces that aren't polar, each in its smallest cell, at chemical potentials midway between those of the film's equilibria with its two neighbouring solids. In rev-vdW-DF2's tests of this slab with Cl, CO and an adatom, a finer k-mesh than the energies' moved an energy of adsorption by up to 0.02 eV (1.5%), a wider cell (where the site was the same) by 0.02 eV (1.3%), and more held layers by 0.03 eV (2.0%), where the percentages are of those energies' mean size. The solid MoSi2 of a cycle's reactions is the usual form, against which this one's static energy is +0.028 eV an atom in rev-vdW-DF2. The film is taken to be this form of the crystal, though it may grow in another, or be amorphous.", "method": "Plane-wave PAW DFT in our DFT code. rev-vdW-DF2 made the structures and vibrations, from starts that learned potentials proposed, and r²SCAN+rVV10, optB88-vdW and RPBE are single points on those structures. optB88-vdW is close kin to rev-vdW-DF2, so their agreement shows little, and RPBE has no dispersion, so it binds large fragments too weakly. A star marks what is adsorbed. Each fragment is alone in its cell on a clean face, where a film that grows is crowded and rough. Energies are electronic, with no zero-point energy unless they say so. The slab is Mo18Si42, with its lowest 27 atoms held, in a cell of 1.07 nm² by 25 Å, with a dipole correction. Its k-mesh is 2×2 shifted for structures and 3×3 for energies, which are extrapolated from a Gaussian smearing of 0.2 eV. Each energy had a search for lower electronic states. rev-vdW-DF2's also tested for a magnet, and the other methods have spin only where it found one. Wavenumbers are with the slab held still, so by the reduced mass the stretch of a bond to one of its atoms is too low, by up to about half where that atom is much the lighter. Reactants and products are each at their lowest found, and apart, from runs that aren't among those timed here. For a metal complex that any cycle doses, a whole silane, H2, O2, O3 and N2O, that is only among the forms in which it lands from the gas. Free molecules and solids were relaxed in rev-vdW-DF2 too, in cells and meshes of their own, and each method has one cutoff for them and the slab. Atoms count as bonded within 1.22 times the sum of their covalent radii plus 0.1 Å, and hollows of different stacking aren't told apart.", "search": "The learned potential PET-MAD began 18 scans and 40 guesses with the bonds half made, and refined the lowest, which it also tried at 24 other places. Another learned potential climbed from 32 copies of the lowest tops. DFT tried 4 of the lowest paths, and a lower one may exist. Moves between sites and conformers are taken to be faster than the step. One calculator jumped between all these structures, which is the likely cause of any warning on its trajectory's energy.", "known_errors": ["Against 15 barriers of small molecules on Ru, Rh, Ir and NiAl, derived from measurements (three are those of functionals that match molecular beams, one of them RPBE), the mean absolute error was 0.41 eV (46% of the mean size) in rev-vdW-DF2, 0.50 (55%) in r²SCAN+rVV10, 0.35 (39%) in optB88-vdW and 0.16 (18%) in RPBE. On average rev-vdW-DF2 put the 7 from the gas 0.56 eV (77%) too low, the 5 splittings on the surface 0.29 eV (31%) too low and the 3 recombinations 0.28 eV (22%) too high. In rev-vdW-DF2, 29 differences between them of over 0.2 eV (0.87 on average) were 58% off, and 86% had the right sign. So rev-vdW-DF2 missed our pass mark (0.2 eV and 25%, with differences under 50% off and 85% right in sign). RPBE met it. Trends between faces are barely tested. No measured case had a halogen, a precursor or a large ligand, or was on Mo or a silicide.", "A random 162 steps were searched again on PET-MAD alone, about three times as hard and from another seed. In rev-vdW-DF2 its top was over 0.1 eV lower (about 14% of a typical barrier) in 24, and that much higher in 11. Only 10 of the lower ones were converged saddles that lead to the products, and those were at most 0.5 eV lower.", "As a test of the program alone, VASP made r²SCAN+rVV10 single points on the same structures for 1099 steps of smaller fragments without spin. Its barriers differed from our DFT code's by a mean 0.004 eV (0.6% of their mean size), and by at most 0.03."], "outcome": "The top is a saddle that was converged on DFT's forces, with a negative curvature along its mode. DFT relaxations from its two sides gave the structures before and after it. Those could stop at 0.05 eV/Å, so either may be a shelf and no true minimum.", "reaction_energy_eV": {"rev-vdW-DF2": -1.01, "r²SCAN+rVV10": -1.26, "optB88-vdW": -0.87, "RPBE": -0.71, "range": "0.55 eV, 57% of their mean size (0.39 eV without RPBE)", "signs": "agree"}, "in_rev-vdW-DF2": {"apart": {"SiH3CH3*": "no bond to the slab", "SiH2CH3*": "Si to 1 Mo and 1 Si; H to 1 Mo", "H*": "H to 1 Mo and 1 Si"}, "along_the_path": {"before": {"eV_against_the_top_on_the_structures_mesh": -0.47, "parting_Si5–H8_Å": 1.52, "bonded": "no bond to the slab"}, "top": {"eV_against_the_top_on_the_structures_mesh": 0.0, "parting_Si5–H8_Å": 1.75, "bonded": "Si to 1 Si; H to 1 Si"}, "after": {"eV_against_the_top_on_the_structures_mesh": -0.83, "parting_Si5–H8_Å": 2.66, "bonded": "Si to 1 Si; H to 1 Mo"}}, "at_the_top": {"bonds_to_the_slab_Å": {"Si5–Si(s)": [2.68], "H8–Si(s)": [1.66]}, "own_bonds_Å": {"C1–H2": 1.1, "C1–H3": 1.1, "C1–H4": 1.1, "C1–Si5": 1.87, "Si5–H6": 1.49, "Si5–H7": 1.49, "Si5–H8": 1.75}, "bader_charge_e": -0.21, "bader_charges_e": {"C1": -0.74, "H2": 0.04, "H3": 0.03, "H4": 0.03, "Si5": 2.41, "H6": -0.64, "H7": -0.64, "H8": -0.7}, "work_function_eV": {"clean": 5.07, "with_it": 4.51}, "largest_move_of_a_slab_atom_Å": 0.08, "wavenumbers_cm-1": "529i 51 55 105 141 142 391 406 524 655 682 721 817 864 888 1226 1385 1398 1425 2142 2160 2933 3015 3036", "structure_Å": "C1 0.00 0.00 2.67; H2 -0.96 0.42 2.34; H3 0.07 -1.04 2.31; H4 0.04 0.00 3.77; Si5 1.42 1.05 2.03; H6 1.24 2.48 2.41; H7 2.76 0.54 2.45; H8 2.03 1.47 0.44; Si(s) 0.99 0.70 -0.59"}}, "notes": ["SiH3CH3* is taken as it lands from the gas, with no full bond from its Si to the slab. A form with one may be much lower, and may be the one in which it lands on another face.", "In RPBE the reactant lies above the free molecule at this structure, so that method's rates here mean little."], "run_times": ["a search for a fragment's poses with the learned potential PET-MAD (68 atoms): 235 s on 16 vCPUs (AMD EPYC).", "a search for a step's saddles with the learned potential PET-MAD (68 atoms): 547 s on 16 vCPUs (Intel Xeon).", "rev-vdW-DF2 search for a saddle and its ends in our DFT code, with the learned potential PET-MAD choosing the steps, 2 runs (68 atoms): 226 to 865 s each on 16 vCPUs (AMD EPYC, Intel Xeon).", "rev-vdW-DF2 relaxation of a slab in our DFT code (60 atoms): 35 s on 16 vCPUs (Intel Xeon).", "rev-vdW-DF2 single point on a slab in our DFT code, with a search for lower electronic states, 3 runs (60 to 68 atoms): 21 to 324 s each on 16 vCPUs (AMD EPYC, Intel Xeon).", "r²SCAN+rVV10 single point on a slab in our DFT code, with a search for lower electronic states, 2 runs (60 to 68 atoms): 94 to 109 s each on 16 vCPUs (Intel Xeon).", "optB88-vdW single point on a slab in our DFT code, with a search for lower electronic states, 2 runs (60 to 68 atoms): 38 to 57 s each on 16 vCPUs (Intel Xeon).", "RPBE single point on a slab in our DFT code, with a search for lower electronic states, 2 runs (60 to 68 atoms): 21 to 33 s each on 16 vCPUs (AMD EPYC, Intel Xeon).", "searches for saddles and their ends with a learned potential, and not DFT (68 atoms): 32 s on one shared H100.", "rev-vdW-DF2 force constants of an adsorbate by finite differences in our DFT code, 2 runs (68 atoms): 462 to 746 s each on 16 vCPUs (Intel Xeon)."]}